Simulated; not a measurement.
{"formula": "CaLa2Ag3", "space_group": "P4/mmm", "property": "surface energy and work function", "of": {"face": "(0 0 1)", "terminations": ["Ca, with Ag at 1.86 Å beneath it as cut", "Ag, with La at 1.91 Å beneath it as cut"]}, "method": {"name": "r²SCAN on a slab", "program": "dft", "known_error": "In our r²SCAN tests, work functions were 0.2 eV too low on average and up to 0.7 (37 faces of 16 crystals), and five elements' mean surface energies within 21% of measurement; compounds' are untested."}, "notes": ["The surface stress is rough: in our test on one face of a metal, it went from 0.8 to 1.9 N/m with the mesh and the thickness.", "The cut breaks 28.5 Ca–Ag (3.24 Å), 7.1 Ag–Ag (3.71 Å) and 7.1 Ca–La (3.76 Å) bonds per nm², for the two new faces together.", "The slab's two sides differ, so its energy and stress are their means, and any pair of numbers is in the order of the terminations.", "The slab is bare and stoichiometric. A learned potential (PET-OMat) chose its cut and starting positions, from which r²SCAN relaxed it, with its middle held. A reconstruction may have been missed, and no other thickness was tried."], "structure": {"cell": {"a": 3.749, "c": 11.471}, "sites": [["Ca", "1a", 0, 0, 0], ["La", "2g", 0, 0, 0.3279], ["Ag", "1d", 0.5, 0.5, 0.5], ["Ag", "2h", 0.5, 0.5, 0.1619]], "relaxed_in": "r²SCAN", "starting_structure": "a calculated one from the Alexandria database", "slab": {"atoms": 6, "thickness_A": 11.5, "surface_cell": {"a": 3.75, "b": 3.75, "gamma": 90.0}}}, "values": {"mean_surface_energy_J_per_m2": 0.87, "work_function_eV": [3.06, 3.98], "mean_tensile_surface_stress_averaged_over_directions_N_per_m": 0.4, "outer_atoms_move_out_from_slab_middle_A": [{"Ca": -0.1}, {"Ag": -0.05}]}, "ground_state": {"method": "r²SCAN", "program": "dft", "energy_above_hull_meV_per_atom": 23, "magnetic_order": "none"}, "notes_on_the_results": {"notes": ["Another cut of this face gives 0.92 J/m²."]}, "run_times": {"this_property": ["The learned potential PET-OMat, first guess at the structure, which DFT may not use (6 atoms): 9 s on 4 vCPUs (AMD EPYC).", "The learned potential PET-OMat, screening and relaxations of candidate slabs, 3 runs (at most 112 atoms): from 22 s (1 face) to 3.7 min (14 faces) on 16 vCPUs (AMD EPYC), summing to 5.2 min.", "r²SCAN relaxation in a fixed cell, 4 runs (cell with vacuum): from 26 s (12 atoms, 49 k-points, 4 steps) to 6.2 min (48 atoms, 20 k-points, 6 steps) on 16 vCPUs (Intel Xeon), summing to 10 min.", "r²SCAN relaxation in a fixed cell (6 atoms, 100 k-points, cell with vacuum, 4 steps): 47 s on 4 vCPUs (AMD EPYC).", "r²SCAN single point, 5 runs: from 29 s (12 atoms, 726 k-points) to 4.3 min (48 atoms, 45 k-points, cell with vacuum) on 16 vCPUs (Intel Xeon), summing to 9.6 min.", "r²SCAN single point, 5 runs: from 42 s (6 atoms, 225 k-points, cell with vacuum) to 86 s (6 atoms, 1,500 k-points) on 4 vCPUs, summing to 5.0 min.", "Together these used 7.1 vCPU-hours.", "These runs were for 5 cuts of its faces together."]}}